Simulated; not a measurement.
{"formula": "Tl5Nb2S4Br9", "space_group": "Immm", "property": "relaxed structure and formation energy", "method": {"name": "r²SCAN+rVV10", "program": "our DFT code", "known_error": "On compounds with a large volume per atom in our tests, it missed measured formation enthalpies by 0.06 eV per atom and volumes by 1.7% on average. Its competing phases and elements may have used any of our builds. Put on one zero, their energies agreed within 0.13 meV per atom in nine of ten, but about one magnetic run in fifty ended in another state."}, "notes": ["A learned potential took the relaxation's first steps, and DFT finished it. No distortion of lower symmetry was looked for, except any that an order of spins or orbitals brings, so the crystal may be unstable against one.", "The values with spin–orbit coupling rest on a further run, with no atom moved. All the others leave it out. In our tests on six compounds, our DFT code and VASP differed by 0.01 eV per atom on average in the coupling's effect on the formation energy.", "The hull is built from a list of measured and predicted phases of these elements, in the same method. Most of those were relaxed by a learned potential and then loosely by DFT, which in a few left the potential's cell as it was.", "In our tests the cohesive energies of 22 transition metals missed by 0.4 eV per atom on average, and a compound carries its elements' errors in proportion.", "Without spin–orbit coupling, which lowers free atoms of Tl, Pb, Bi and Po, the cohesive energy is too high.", "A label such as Tl1 counts that element's sites, in the structure's order.", "Our list of phases has no other structure of this formula, so none was compared.", "The gap in r²SCAN+rVV10 is typically 20 to 30% too narrow, by our tests."], "structure": {"cell": {"a": 7.139, "b": 10.101, "c": 15.888}, "sites": [["Tl", "2a", 0, 0, 0], ["Tl", "8l", 0, 0.282, 0.3364], ["Nb", "4j", 0.5, 0, 0.4098], ["S", "8n", 0.2496, 0.4003, 0], ["Br", "2b", 0, 0.5, 0.5], ["Br", "8l", 0, 0.2342, 0.1353], ["Br", "8m", 0.2494, 0, 0.2839]], "relaxed_in": "r²SCAN+rVV10", "before_relaxation": {"source": "a calculated one from the Materials Project", "space_group": "Immm", "cell": {"a": 7.45, "b": 10.391, "c": 16.268}, "sites": [["Tl", "2a", 0, 0, 0], ["Tl", "8l", 0, 0.2823, 0.3344], ["Nb", "4j", 0.5, 0, 0.4105], ["S", "8n", 0.2392, 0.4029, 0], ["Br", "2b", 0, 0.5, 0.5], ["Br", "8l", 0, 0.2392, 0.1338], ["Br", "8m", 0.2548, 0, 0.2875]]}}, "values": {"formation_energy_eV_per_atom": -0.978, "energy_above_hull_meV_per_atom": 4, "cohesive_energy_eV_per_atom": 3.53, "band_gap_eV": 1.87, "gap_is_direct": true, "least_direct_gap_eV": 1.87, "density_g_per_cm3": 5.96, "volume_Å3_per_atom": 28.64, "magnetic_order": "none", "formation_energy_with_spin_orbit_eV_per_atom": -0.933, "band_gap_with_spin_orbit_eV": 1.86, "least_direct_gap_with_spin_orbit_eV": 1.86, "dimensions_of_bonding": 3, "is_polar": false, "nearest_neighbours_Å": {"S–S": 2.01, "Nb–S": 2.5, "Nb–Br": 2.68, "Tl–Br": 3.2}, "neighbours": {"Tl1": "6 Br (4 at 3.20 and 2 at 3.57 Å)", "Tl2": "8 Br at 3.23 to 3.60 Å", "Nb": "4 S at 2.50 Å, 4 Br (2 at 2.68 and 2 at 2.78 Å) and 1 Nb at 2.87 Å", "S": "1 S at 2.01 Å and 2 Nb at 2.50 Å", "Br1": "6 Tl (4 at 3.41 and 2 at 3.57 Å)", "Br2 and Br3": "1 Nb at 2.68 to 2.78 Å and 4 Tl at 3.20 to 3.60 Å"}, "shortest_distances_of_other_pairs_Å": {"Tl–S": 3.65}, "lowest_mixture_of_other_formulas": [{"formula": "TlBr", "space_group": "Pm-3m", "share_of_atoms": 0.5, "formation_energy_eV_per_atom": -0.954, "structure_is_from": "the Materials Project"}, {"formula": "NbS2Br2", "space_group": "C2/m", "share_of_atoms": 0.5, "formation_energy_eV_per_atom": -1.01, "structure_is_from": "the Materials Project"}], "energy_above_that_mixture_meV_per_atom": 4}, "notes_on_the_results": {"notes": ["Through its 6 Br, Tl1 shares edges with 8 Tl, and corners with 6 Tl (Tl–Br–Tl 141 to 180°) and 4 Nb. Through its 8 Br, Tl2 shares faces with 3 Tl and 1 Nb, edges with 3 Tl and 2 Nb, and corners with 9 Tl. Through its 4 S and 4 Br, Nb shares faces with 2 Tl and 1 Nb, edges with 4 Tl, and corners with 2 Tl.", "The formation energy is relative to hcp Tl, bcc Nb, orthorhombic S₈ and solid Br₂.", "The relaxed crystal is itself among the listed phases, one from the Materials Project, and the Materials Project or the COD lists a sample in its space group.", "No moments survive from a start with parallel spins.", "The band gap is direct, at the zone-boundary point k = (0.5, 0.5, 0). The conduction bands are as low at the zone-boundary point k = (0.5, 0.5, 0.5), to within 0.01 eV. Here k is in the reciprocal axes of the conventional cell."]}, "run_times": {"relaxation_and_ground_state": ["Our DFT code, r²SCAN+rVV10 single point (20 atoms, 24 k-points, spin-polarised): 11 s on 16 vCPUs (AMD EPYC).", "Our DFT code, r²SCAN+rVV10 single point (20 atoms, 16 k-points): 13 s on 4 vCPUs (AMD EPYC).", "Our DFT code, r²SCAN+rVV10 relaxation, 2 runs (20 atoms): 11 s (72 k-points, 2 steps) and 17 s (24 k-points, 7 steps) on 16 vCPUs (AMD EPYC).", "Our DFT code, r²SCAN+rVV10 single point with band energies, 3 runs (20 atoms, 24 k-points): from 9 s (bands at 25 k-points) to 13 s (bands at 41 k-points) on 16 vCPUs (AMD EPYC), summing to 35 s.", "Our DFT code, r²SCAN+rVV10+SOC single point with band energies (20 atoms, 16 k-points, bands at 10 k-points): 15 s on 16 vCPUs (AMD EPYC).", "Together these used 25 vCPU-minutes."]}}